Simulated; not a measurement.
{"series": "Fluorite oxides, in a cell of 32 formula units, as a (101) film at -1% strain", "what_changes": "the host", "about": "These values are gathered from the members' own records, and the series may have further members that aren't given here. A pair of members is compared in the methods that have both. The methods disagree on it if two put it in opposite orders, each by more than any stated margin, and it's otherwise too close to tell if one is within that margin. Signs are counted likewise. A percentage is null where the mean size is within the margin. Agreement between methods doesn't show that they're right.", "quantities": [{"quantity": "the monoclinic (P2₁/c) phase's energy over that of the polar phase in the film's named orientation, in meV per formula unit", "methods_and_checks": ["DFT, from structures that the learned potential PET-MAD proposed. Each semilocal functional has its own relaxations, and any other method is a single point on those of r²SCAN+rVV10. A film is a bulk cell, strained from its own composition's stress-free polar phase. This phase takes its lowest orientation on that plane in r²SCAN+rVV10, while the polar one that it's set against isn't turned. The other methods mostly keep that orientation, which needn't be their lowest. The nearest checks against measurements follow, for r²SCAN+rVV10. The tetragonal phase's energy over the monoclinic's at 0 K, against the heats of that change in hot HfO2 and ZrO2: 28% too high on 2 values (mark 30%); the change is 98% off. This missed our marks. Whether the dopants with which one lab found a high remanent polarisation (Y, La, Sr, Ba, Nd, Sm and Er) favour polar over monoclinic HfO2, at 6.25%, more than those with a low one (Al, Ga, In, Mg, Co and Ni): 42 of 42 pairs go the right way. This met our marks. The order within either group wasn't tested. Which way HfO2's phases move with more Y, Sr, Ba, Mg or Ce, against experiment: 5 of 6 go the right way. This met our marks. The wrong one is Mg's."], "members": [{"member": "Hf0.5Zr0.5O2", "note": "Its own record lists a doubt. The cell that is listed as the monoclinic phase is strongly distorted, and lies 36% of the way to the tetragonal phase.", "r²SCAN": 33.7, "PBEsol": 48.7, "LDA": 73.0, "HSE06": 17.7}, {"member": "HfO2", "note": "Its own record lists a doubt. The cell that is listed as the monoclinic phase is strongly distorted, and lies 33% of the way to the tetragonal phase.", "r²SCAN": 29.7, "PBEsol": 46.8, "LDA": 73.3, "HSE06": 10.4}, {"member": "ZrO2", "note": "Its own record lists a doubt. The cell that is listed as the monoclinic phase is strongly distorted, and lies 42% of the way to the tetragonal phase. In LDA, the monoclinic phase distorted past our own limits for counting it as that phase.", "r²SCAN": 38.1, "PBEsol": 50.3, "HSE06": 25.9}]}, {"quantity": "the tetragonal (P4₂/nmc) phase's energy over that of the polar phase in the film's named orientation, in meV per formula unit", "methods_and_checks": ["DFT, from structures that the learned potential PET-MAD proposed. Each semilocal functional has its own relaxations, and any other method is a single point on those of r²SCAN+rVV10. A film is a bulk cell, strained from its own composition's stress-free polar phase. This phase takes its lowest orientation on that plane in r²SCAN+rVV10, while the polar one that it's set against isn't turned. The other methods mostly keep that orientation, which needn't be their lowest. The nearest checks against measurements follow, for r²SCAN+rVV10. The tetragonal phase's energy over the monoclinic's at 0 K, against the heats of that change in hot HfO2 and ZrO2: 28% too high on 2 values (mark 30%); the change is 98% off. This missed our marks. Whether the dopants with which one lab found a high remanent polarisation (Y, La, Sr, Ba, Nd, Sm and Er) favour polar over monoclinic HfO2, at 6.25%, more than those with a low one (Al, Ga, In, Mg, Co and Ni): 42 of 42 pairs go the right way. This met our marks. The order within either group wasn't tested. Which way HfO2's phases move with more Y, Sr, Ba, Mg or Ce, against experiment: 5 of 6 go the right way. This met our marks. The wrong one is Mg's."], "members": [{"member": "Hf0.5Zr0.5O2", "r²SCAN+rVV10": 56.3, "r²SCAN": 58.8, "PBEsol": 52.4, "LDA": 40.4, "HSE06": 55.1}, {"member": "HfO2", "r²SCAN+rVV10": 85.2, "r²SCAN": 86.5, "PBEsol": 78.7, "LDA": 71.4, "HSE06": 79.5}, {"member": "ZrO2", "r²SCAN+rVV10": 28.5, "r²SCAN": 32.0, "PBEsol": 27.0, "LDA": 10.1, "HSE06": 31.9}], "agreement": {"margin": 2.0, "all methods": {"on_each_member's_sign": {"agree": 3, "disagree": 0}, "on_each_pair's_order": {"agree": 3, "disagree": 0}}, "r²SCAN against r²SCAN+rVV10": {"on_each_member's_sign": {"agree": 3, "disagree": 0}, "on_each_pair's_order": {"agree": 3, "disagree": 0}, "mean_difference": 2.43, "mean_absolute_difference_as_percent_of_the_mean_size": 4.3, "mean_absolute_difference_in_changes_between_members_as_percent_of_their_mean_size": 3.9}, "PBEsol against r²SCAN+rVV10": {"on_each_member's_sign": {"agree": 3, "disagree": 0}, "on_each_pair's_order": {"agree": 3, "disagree": 0}, "mean_difference": -3.97, "mean_absolute_difference_as_percent_of_the_mean_size": 7.0, "mean_absolute_difference_in_changes_between_members_as_percent_of_their_mean_size": 8.8}, "LDA against r²SCAN+rVV10": {"on_each_member's_sign": {"agree": 3, "disagree": 0}, "on_each_pair's_order": {"agree": 3, "disagree": 0}, "mean_difference": -16.0, "mean_absolute_difference_as_percent_of_the_mean_size": 28.3, "mean_absolute_difference_in_changes_between_members_as_percent_of_their_mean_size": 8.1}, "HSE06 against r²SCAN+rVV10": {"on_each_member's_sign": {"agree": 3, "disagree": 0}, "on_each_pair's_order": {"agree": 3, "disagree": 0}, "mean_difference": -1.17, "mean_absolute_difference_as_percent_of_the_mean_size": 6.1, "mean_absolute_difference_in_changes_between_members_as_percent_of_their_mean_size": 16.0}}}, {"quantity": "the best-oriented polar phase's energy over that of the polar phase in the film's named orientation, in meV per formula unit", "methods_and_checks": ["DFT, from structures that the learned potential PET-MAD proposed. Each semilocal functional has its own relaxations, and any other method is a single point on those of r²SCAN+rVV10. A film is a bulk cell, strained from its own composition's stress-free polar phase. This phase takes its lowest orientation on that plane in r²SCAN+rVV10, while the polar one that it's set against isn't turned. The other methods mostly keep that orientation, which needn't be their lowest. The nearest checks against measurements follow, for r²SCAN+rVV10. The tetragonal phase's energy over the monoclinic's at 0 K, against the heats of that change in hot HfO2 and ZrO2: 28% too high on 2 values (mark 30%); the change is 98% off. This missed our marks. Whether the dopants with which one lab found a high remanent polarisation (Y, La, Sr, Ba, Nd, Sm and Er) favour polar over monoclinic HfO2, at 6.25%, more than those with a low one (Al, Ga, In, Mg, Co and Ni): 42 of 42 pairs go the right way. This met our marks. The order within either group wasn't tested. Which way HfO2's phases move with more Y, Sr, Ba, Mg or Ce, against experiment: 5 of 6 go the right way. This met our marks. The wrong one is Mg's."], "members": [{"member": "Hf0.5Zr0.5O2", "r²SCAN+rVV10": 0.0, "r²SCAN": 0.0, "PBEsol": 0.0, "LDA": 0.0, "HSE06": 0.0}, {"member": "HfO2", "r²SCAN+rVV10": 0.0, "r²SCAN": 0.0, "PBEsol": 0.0, "LDA": 0.0, "HSE06": 0.0}, {"member": "ZrO2", "r²SCAN+rVV10": 0.0, "r²SCAN": 0.0, "PBEsol": 0.0, "LDA": 0.0, "HSE06": 0.0}], "agreement": {"margin": 2.0, "all methods": {"on_each_member's_sign": {"agree": 0, "disagree": 0, "too_close_to_tell": 3}, "on_each_pair's_order": {"agree": 0, "disagree": 0, "too_close_to_tell": 3}}, "r²SCAN against r²SCAN+rVV10": {"on_each_member's_sign": {"agree": 0, "disagree": 0, "too_close_to_tell": 3}, "on_each_pair's_order": {"agree": 0, "disagree": 0, "too_close_to_tell": 3}, "mean_difference": 0.0, "mean_absolute_difference_as_percent_of_the_mean_size": null, "mean_absolute_difference_in_changes_between_members_as_percent_of_their_mean_size": null}, "PBEsol against r²SCAN+rVV10": {"on_each_member's_sign": {"agree": 0, "disagree": 0, "too_close_to_tell": 3}, "on_each_pair's_order": {"agree": 0, "disagree": 0, "too_close_to_tell": 3}, "mean_difference": 0.0, "mean_absolute_difference_as_percent_of_the_mean_size": null, "mean_absolute_difference_in_changes_between_members_as_percent_of_their_mean_size": null}, "LDA against r²SCAN+rVV10": {"on_each_member's_sign": {"agree": 0, "disagree": 0, "too_close_to_tell": 3}, "on_each_pair's_order": {"agree": 0, "disagree": 0, "too_close_to_tell": 3}, "mean_difference": 0.0, "mean_absolute_difference_as_percent_of_the_mean_size": null, "mean_absolute_difference_in_changes_between_members_as_percent_of_their_mean_size": null}, "HSE06 against r²SCAN+rVV10": {"on_each_member's_sign": {"agree": 0, "disagree": 0, "too_close_to_tell": 3}, "on_each_pair's_order": {"agree": 0, "disagree": 0, "too_close_to_tell": 3}, "mean_difference": 0.0, "mean_absolute_difference_as_percent_of_the_mean_size": null, "mean_absolute_difference_in_changes_between_members_as_percent_of_their_mean_size": null}}}, {"quantity": "the polar phase's gap, in eV", "methods_and_checks": ["DFT, from structures that the learned potential PET-MAD proposed. Each semilocal functional has its own relaxations, and any other method is a single point on those of r²SCAN+rVV10. A film is a bulk cell, strained from its own composition's stress-free polar phase. The gap counts a defect's level. The nearest checks against measurements follow. The HSE06 gap, against a film of Hf0.5Zr0.5O2: 6% too high on 1 value (mark 10%). This met our marks."], "members": [{"member": "Hf0.5Zr0.5O2", "r²SCAN+rVV10": 4.6, "r²SCAN": 4.6, "PBEsol": 4.05, "LDA": 4.07, "HSE06": 5.74}, {"member": "HfO2", "r²SCAN+rVV10": 4.98, "r²SCAN": 4.99, "PBEsol": 4.38, "LDA": 4.37, "HSE06": 6.15}, {"member": "ZrO2", "r²SCAN+rVV10": 4.4, "r²SCAN": 4.4, "PBEsol": 3.86, "LDA": 3.89, "HSE06": 5.52}], "agreement": {"margin": 0.03, "all methods": {"on_each_member's_sign": {"agree": 3, "disagree": 0}, "on_each_pair's_order": {"agree": 3, "disagree": 0}}, "r²SCAN against r²SCAN+rVV10": {"on_each_member's_sign": {"agree": 3, "disagree": 0}, "on_each_pair's_order": {"agree": 3, "disagree": 0}, "mean_difference": 0.00333, "mean_absolute_difference_as_percent_of_the_mean_size": 0.1, "mean_absolute_difference_in_changes_between_members_as_percent_of_their_mean_size": 1.7}, "PBEsol against r²SCAN+rVV10": {"on_each_member's_sign": {"agree": 3, "disagree": 0}, "on_each_pair's_order": {"agree": 3, "disagree": 0}, "mean_difference": -0.563, "mean_absolute_difference_as_percent_of_the_mean_size": 12.1, "mean_absolute_difference_in_changes_between_members_as_percent_of_their_mean_size": 10.3}, "LDA against r²SCAN+rVV10": {"on_each_member's_sign": {"agree": 3, "disagree": 0}, "on_each_pair's_order": {"agree": 3, "disagree": 0}, "mean_difference": -0.55, "mean_absolute_difference_as_percent_of_the_mean_size": 11.8, "mean_absolute_difference_in_changes_between_members_as_percent_of_their_mean_size": 17.2}, "HSE06 against r²SCAN+rVV10": {"on_each_member's_sign": {"agree": 3, "disagree": 0}, "on_each_pair's_order": {"agree": 3, "disagree": 0}, "mean_difference": 1.14, "mean_absolute_difference_as_percent_of_the_mean_size": 24.5, "mean_absolute_difference_in_changes_between_members_as_percent_of_their_mean_size": 8.6}}}, {"quantity": "the barrier to uniform reversal by the tetragonal structure, in meV per formula unit", "methods_and_checks": ["DFT, from structures that the learned potential PET-MAD proposed. Each semilocal functional has its own relaxations, and any other method is a single point on those of r²SCAN+rVV10. A film is a bulk cell, strained from its own composition's stress-free polar phase. A barrier is its top over the starting state, so it leaves out the larger climb from any lower structure on the way. Barriers have no measured values. The nearest checks against measurements follow, for r²SCAN+rVV10. The steepest slope of a uniform reversal's energy against its polarisation, on the route where it's least, against the coercive fields along c of (111) HfO2 films with Ce, Y or Zr: 7.7 times as large on 5 values (mark 50%). This missed our marks. Films switch by nuclei and moving walls."], "members": [{"member": "Hf0.5Zr0.5O2", "r²SCAN+rVV10": 66.9, "r²SCAN": 65.1, "PBEsol": 63.2, "LDA": 61.5, "HSE06": 62.0}, {"member": "HfO2", "r²SCAN+rVV10": 90.7, "r²SCAN": 89.0, "PBEsol": 84.2, "LDA": 83.9, "HSE06": 83.2}, {"member": "ZrO2", "r²SCAN+rVV10": 46.3, "r²SCAN": 44.1, "PBEsol": 44.9, "LDA": 42.8, "HSE06": 42.7}], "agreement": {"margin": 2.0, "all methods": {"on_each_member's_sign": {"agree": 3, "disagree": 0}, "on_each_pair's_order": {"agree": 3, "disagree": 0}}, "r²SCAN against r²SCAN+rVV10": {"on_each_member's_sign": {"agree": 3, "disagree": 0}, "on_each_pair's_order": {"agree": 3, "disagree": 0}, "mean_difference": -1.9, "mean_absolute_difference_as_percent_of_the_mean_size": 2.8, "mean_absolute_difference_in_changes_between_members_as_percent_of_their_mean_size": 1.1}, "PBEsol against r²SCAN+rVV10": {"on_each_member's_sign": {"agree": 3, "disagree": 0}, "on_each_pair's_order": {"agree": 3, "disagree": 0}, "mean_difference": -3.87, "mean_absolute_difference_as_percent_of_the_mean_size": 5.7, "mean_absolute_difference_in_changes_between_members_as_percent_of_their_mean_size": 11.5}, "LDA against r²SCAN+rVV10": {"on_each_member's_sign": {"agree": 3, "disagree": 0}, "on_each_pair's_order": {"agree": 3, "disagree": 0}, "mean_difference": -5.23, "mean_absolute_difference_as_percent_of_the_mean_size": 7.7, "mean_absolute_difference_in_changes_between_members_as_percent_of_their_mean_size": 7.4}, "HSE06 against r²SCAN+rVV10": {"on_each_member's_sign": {"agree": 3, "disagree": 0}, "on_each_pair's_order": {"agree": 3, "disagree": 0}, "mean_difference": -5.33, "mean_absolute_difference_as_percent_of_the_mean_size": 7.8, "mean_absolute_difference_in_changes_between_members_as_percent_of_their_mean_size": 8.8}}}, {"quantity": "the barrier to uniform reversal across the cation planes, in meV per formula unit", "methods_and_checks": ["DFT, from structures that the learned potential PET-MAD proposed. Each semilocal functional has its own relaxations, and any other method is a single point on those of r²SCAN+rVV10. A film is a bulk cell, strained from its own composition's stress-free polar phase. A barrier is its top over the starting state, so it leaves out the larger climb from any lower structure on the way. Barriers have no measured values. The nearest checks against measurements follow, for r²SCAN+rVV10. The steepest slope of a uniform reversal's energy against its polarisation, on the route where it's least, against the coercive fields along c of (111) HfO2 films with Ce, Y or Zr: 7.7 times as large on 5 values (mark 50%). This missed our marks. Films switch by nuclei and moving walls."], "members": [{"member": "Hf0.5Zr0.5O2", "r²SCAN+rVV10": 139.9, "r²SCAN": 153.8, "PBEsol": 144.5, "LDA": 140.2, "HSE06": 171.5}, {"member": "HfO2", "r²SCAN+rVV10": 159.6, "r²SCAN": 174.0, "PBEsol": 162.7, "LDA": 158.4, "HSE06": 187.6}, {"member": "ZrO2", "r²SCAN+rVV10": 121.2, "r²SCAN": 134.9, "PBEsol": 127.4, "LDA": 123.0, "HSE06": 156.7}], "agreement": {"margin": 2.0, "all methods": {"on_each_member's_sign": {"agree": 3, "disagree": 0}, "on_each_pair's_order": {"agree": 3, "disagree": 0}}, "r²SCAN against r²SCAN+rVV10": {"on_each_member's_sign": {"agree": 3, "disagree": 0}, "on_each_pair's_order": {"agree": 3, "disagree": 0}, "mean_difference": 14.0, "mean_absolute_difference_as_percent_of_the_mean_size": 10.0, "mean_absolute_difference_in_changes_between_members_as_percent_of_their_mean_size": 1.8}, "PBEsol against r²SCAN+rVV10": {"on_each_member's_sign": {"agree": 3, "disagree": 0}, "on_each_pair's_order": {"agree": 3, "disagree": 0}, "mean_difference": 4.63, "mean_absolute_difference_as_percent_of_the_mean_size": 3.3, "mean_absolute_difference_in_changes_between_members_as_percent_of_their_mean_size": 8.1}, "LDA against r²SCAN+rVV10": {"on_each_member's_sign": {"agree": 3, "disagree": 0}, "on_each_pair's_order": {"agree": 3, "disagree": 0}, "mean_difference": 0.3, "mean_absolute_difference_as_percent_of_the_mean_size": 0.8, "mean_absolute_difference_in_changes_between_members_as_percent_of_their_mean_size": 7.8}, "HSE06 against r²SCAN+rVV10": {"on_each_member's_sign": {"agree": 3, "disagree": 0}, "on_each_pair's_order": {"agree": 3, "disagree": 0}, "mean_difference": 31.7, "mean_absolute_difference_as_percent_of_the_mean_size": 22.6, "mean_absolute_difference_in_changes_between_members_as_percent_of_their_mean_size": 19.5}}}, {"quantity": "the barrier on the lowest free path found, in meV per formula unit", "methods_and_checks": ["DFT, from structures that the learned potential PET-MAD proposed. Each semilocal functional has its own relaxations, and any other method is a single point on those of r²SCAN+rVV10. A film is a bulk cell, strained from its own composition's stress-free polar phase. A barrier is its top over the starting state, so it leaves out the larger climb from any lower structure on the way. On a free path the rows of atoms needn't reverse in step, so its barrier depends on the cell's size. The main method is r²SCAN+rVV10. The other methods have only the saddle that is highest in the main one. Barriers have no measured values. The nearest checks against measurements follow, for r²SCAN+rVV10. The steepest slope of a uniform reversal's energy against its polarisation, on the route where it's least, against the coercive fields along c of (111) HfO2 films with Ce, Y or Zr: 7.7 times as large on 5 values (mark 50%). This missed our marks. Films switch by nuclei and moving walls."], "members": [{"member": "Hf0.5Zr0.5O2", "r²SCAN+rVV10": 52.4, "PBEsol": 52.2, "LDA": 51.7}, {"member": "HfO2", "r²SCAN+rVV10": 56.6, "PBEsol": 56.0, "LDA": 55.4}, {"member": "ZrO2", "note": "Its rows are in step at its top.", "r²SCAN+rVV10": 46.1, "r²SCAN": 44.0, "PBEsol": 44.7, "LDA": 42.5}]}, {"quantity": "the polarisation that reverses by the tetragonal structure, in μC/cm²", "methods_and_checks": ["DFT, from structures that the learned potential PET-MAD proposed. Each semilocal functional has its own relaxations, and any other method is a single point on those of r²SCAN+rVV10. A film is a bulk cell, strained from its own composition's stress-free polar phase. The nearest checks against measurements follow, for r²SCAN+rVV10. The polarisation by the tetragonal route, against spontaneous ones inferred from Y-doped HfO2 films: 12% off on 3 values (mark 20%). This met our marks. That polarisation, against √3 times the remanent one of (111) HfO2 films with Ce, Y or Zr: 2.1 times as large on 5 values (mark 20%); the changes are 46% off; 2 of 2 go the right way. This missed our marks. A remanent value counts only the part of a film that is polar and switches."], "members": [{"member": "Hf0.5Zr0.5O2", "r²SCAN+rVV10": 56.2, "r²SCAN": 54.3, "LDA": 58.9}, {"member": "HfO2", "r²SCAN+rVV10": 56.1, "r²SCAN": 54.1, "PBEsol": 56.4, "LDA": 58.9}, {"member": "ZrO2", "r²SCAN+rVV10": 56.2, "r²SCAN": 54.2, "LDA": 58.8}]}, {"quantity": "the polarisation that reverses across the cation planes, in μC/cm²", "methods_and_checks": ["DFT, from structures that the learned potential PET-MAD proposed. Each semilocal functional has its own relaxations, and any other method is a single point on those of r²SCAN+rVV10. A film is a bulk cell, strained from its own composition's stress-free polar phase. The nearest checks against measurements follow, for r²SCAN+rVV10. The polarisation by the tetragonal route, against spontaneous ones inferred from Y-doped HfO2 films: 12% off on 3 values (mark 20%). This met our marks. That polarisation, against √3 times the remanent one of (111) HfO2 films with Ce, Y or Zr: 2.1 times as large on 5 values (mark 20%); the changes are 46% off; 2 of 2 go the right way. This missed our marks. A remanent value counts only the part of a film that is polar and switches."], "members": [{"member": "Hf0.5Zr0.5O2", "r²SCAN+rVV10": 66.3, "r²SCAN": 67.6, "PBEsol": 66.0, "LDA": 65.8}, {"member": "HfO2", "r²SCAN+rVV10": 67.3, "r²SCAN": 68.6, "PBEsol": 67.0, "LDA": 66.6}, {"member": "ZrO2", "r²SCAN+rVV10": 65.2, "r²SCAN": 66.5, "PBEsol": 65.1, "LDA": 65.0}], "agreement": {"margin": 0.3, "all methods": {"on_each_member's_sign": {"agree": 3, "disagree": 0}, "on_each_pair's_order": {"agree": 3, "disagree": 0}}, "r²SCAN against r²SCAN+rVV10": {"on_each_member's_sign": {"agree": 3, "disagree": 0}, "on_each_pair's_order": {"agree": 3, "disagree": 0}, "mean_difference": 1.3, "mean_absolute_difference_as_percent_of_the_mean_size": 2.0, "mean_absolute_difference_in_changes_between_members_as_percent_of_their_mean_size": 0.0}, "PBEsol against r²SCAN+rVV10": {"on_each_member's_sign": {"agree": 3, "disagree": 0}, "on_each_pair's_order": {"agree": 3, "disagree": 0}, "mean_difference": -0.233, "mean_absolute_difference_as_percent_of_the_mean_size": 0.4, "mean_absolute_difference_in_changes_between_members_as_percent_of_their_mean_size": 9.5}, "LDA against r²SCAN+rVV10": {"on_each_member's_sign": {"agree": 3, "disagree": 0}, "on_each_pair's_order": {"agree": 3, "disagree": 0}, "mean_difference": -0.467, "mean_absolute_difference_as_percent_of_the_mean_size": 0.7, "mean_absolute_difference_in_changes_between_members_as_percent_of_their_mean_size": 23.8}}}]}